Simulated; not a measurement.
{"formula": "NaFe2Mo3O12", "space_group": "P-1", "property": "electric field gradients and quadrupole couplings", "method": {"name": "r²SCAN+U (U = 2.5 eV on Fe and 2.7 eV on Mo)", "program": "dft", "known_error": "In our tests on 74 crystals, none a known magnet or with a U, 83 quadrupole couplings lay typically 10% from the measured ones, but small ones can be far off, and in four salts with nearly degenerate d orbitals Fe's Mössbauer splittings were mostly 1.6 to 3 times too large."}, "notes": ["The gradients are for atoms at rest. Vzz is the tensor's principal value of largest size. A coupling is the size of eQVzz/h, for the isotope's tabulated quadrupole moment Q (Stone, IAEA, INDC(NDS)-0833, 2021). A site's number counts its element's sites in the structure's order.", "The gradients are those of the magnetic state, whose order, uneven filling of the orbitals or slight distortion can give a site a gradient or an asymmetry that the structure's symmetry forbids. Where it makes a site's atoms differ, the largest is given. An NQR line leaves out the hyperfine field of that order, which would split it.", "The remaining notes are on the crystal's structure and ground state.", "In our tests on oxides, the gap in r²SCAN with a U missed measured ones by 0.5 eV on average, and was about as often too wide as too narrow.", "r²SCAN+U can choose the wrong magnetic order, or give one to a crystal that really has none."], "caution": "The crystal's structure or ground state is in some doubt; see the notes after the results.", "values": {"sites": {"Na": {"Vzz_1e21_V_per_m2": 1.72, "asymmetry": 0.57, "Vzz_axis": "at 84° to its shortest bond (to O)", "isotope": "23Na", "quadrupole_coupling_size_MHz": 4.32, "highest_NQR_line_MHz": 2.28}, "Fe1": {"Vzz_1e21_V_per_m2": 17.3, "asymmetry": 0.14}, "Fe2": {"Vzz_1e21_V_per_m2": -1.44, "asymmetry": 0.72}, "Mo1": {"Vzz_1e21_V_per_m2": 3.87, "asymmetry": 0.64, "isotope": "95Mo", "quadrupole_coupling_size_MHz": 2.06, "highest_NQR_line_MHz": 0.578}, "Mo2": {"Vzz_1e21_V_per_m2": -2.05, "asymmetry": 0.71, "isotope": "95Mo", "quadrupole_coupling_size_MHz": 1.09, "highest_NQR_line_MHz": 0.302}, "Mo3": {"Vzz_1e21_V_per_m2": 5.85, "asymmetry": 0.38, "isotope": "95Mo", "quadrupole_coupling_size_MHz": 3.11, "highest_NQR_line_MHz": 0.909}, "O1": {"Vzz_1e21_V_per_m2": 4.45, "asymmetry": 0.58, "isotope": "17O", "quadrupole_coupling_size_MHz": 2.75, "highest_NQR_line_MHz": 0.781}, "O2": {"Vzz_1e21_V_per_m2": 3.2, "asymmetry": 0.79, "isotope": "17O", "quadrupole_coupling_size_MHz": 1.98, "highest_NQR_line_MHz": 0.542}, "O3": {"Vzz_1e21_V_per_m2": 2.22, "asymmetry": 0.76, "isotope": "17O", "quadrupole_coupling_size_MHz": 1.37, "highest_NQR_line_MHz": 0.377}, "O4": {"Vzz_1e21_V_per_m2": 3.69, "asymmetry": 0.23, "isotope": "17O", "quadrupole_coupling_size_MHz": 2.28, "highest_NQR_line_MHz": 0.678}, "O5": {"Vzz_1e21_V_per_m2": 4.06, "asymmetry": 0.55, "isotope": "17O", "quadrupole_coupling_size_MHz": 2.51, "highest_NQR_line_MHz": 0.716}, "O6": {"Vzz_1e21_V_per_m2": 2.82, "asymmetry": 0.79, "isotope": "17O", "quadrupole_coupling_size_MHz": 1.75, "highest_NQR_line_MHz": 0.478}, "O7": {"Vzz_1e21_V_per_m2": 2.21, "asymmetry": 0.51, "isotope": "17O", "quadrupole_coupling_size_MHz": 1.37, "highest_NQR_line_MHz": 0.392}, "O8": {"Vzz_1e21_V_per_m2": 4.57, "asymmetry": 0.17, "isotope": "17O", "quadrupole_coupling_size_MHz": 2.83, "highest_NQR_line_MHz": 0.843}, "O9": {"Vzz_1e21_V_per_m2": 4.69, "asymmetry": 0.67, "isotope": "17O", "quadrupole_coupling_size_MHz": 2.9, "highest_NQR_line_MHz": 0.812}, "O10": {"Vzz_1e21_V_per_m2": 1.05, "asymmetry": 0.67, "isotope": "17O", "quadrupole_coupling_size_MHz": 0.65, "highest_NQR_line_MHz": 0.182}, "O11": {"Vzz_1e21_V_per_m2": 3.45, "asymmetry": 0.59, "isotope": "17O", "quadrupole_coupling_size_MHz": 2.14, "highest_NQR_line_MHz": 0.604}, "O12": {"Vzz_1e21_V_per_m2": 4.18, "asymmetry": 0.54, "isotope": "17O", "quadrupole_coupling_size_MHz": 2.59, "highest_NQR_line_MHz": 0.739}}}, "structure": {"cell": {"a": 6.914, "b": 7.022, "c": 11.153, "alpha": 79.75, "beta": 84.14, "gamma": 80.85}, "sites": [["Na", "2i", 0.1566, 0.4241, 0.145], ["Fe", "2i", 0.1877, 0.8291, 0.4918], ["Fe", "2i", 0.2288, 0.22, 0.8845], ["Mo", "2i", 0.2427, 0.901, 0.1474], ["Mo", "2i", 0.275, 0.2949, 0.5454], ["Mo", "2i", 0.2939, 0.7123, 0.8161], ["O", "2i", 0.0654, 0.7509, 0.1283], ["O", "2i", 0.1172, 0.1357, 0.5095], ["O", "2i", 0.1659, 0.7622, 0.6844], ["O", "2i", 0.1855, 0.1462, 0.0681], ["O", "2i", 0.1972, 0.5046, 0.9113], ["O", "2i", 0.2097, 0.5336, 0.4709], ["O", "2i", 0.2301, 0.9151, 0.3009], ["O", "2i", 0.2572, 0.2924, 0.7063], ["O", "2i", 0.255, 0.9293, 0.8863], ["O", "2i", 0.4583, 0.3485, 0.2205], ["O", "2i", 0.4826, 0.7918, 0.5], ["O", "2i", 0.4833, 0.7947, 0.1043]], "relaxed_in": "r²SCAN+U (U = 2.5 eV on Fe and 2.7 eV on Mo)", "starting_structure": "a measured one from the Crystallography Open Database"}, "ground_state": {"method": "r²SCAN+U", "program": "dft", "energy_above_hull_meV_per_atom": 5, "magnetic_order": "antiferromagnetic"}, "notes_on_the_results": {"notes": ["The remaining notes are on the crystal's structure and ground state.", "The crystal's relaxation moved far from the starting structure.", "The electrons with a U may settle in several states, and this is the lowest that a search found in this cell."]}, "run_times": {"this_property": ["r²SCAN+U single point with electric field gradients (36 atoms, 96 k-points, spin-polarised): 3.2 min on 16 vCPUs (AMD EPYC)."]}}